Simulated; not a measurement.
{"formula": "Sr4IrGa3", "space_group": "Pmm2", "property": "electric field gradients and quadrupole couplings", "method": {"name": "r²SCAN", "program": "dft", "known_error": "These runs use's own PAW data, which differ from the ground state's."}, "notes": ["The gradients are for atoms at rest. Vzz is the tensor's principal value of largest size. A coupling is the size of eQVzz/h, for the isotope's tabulated quadrupole moment Q (Stone, IAEA, INDC(NDS)-0833, 2021). A site's number counts its element's sites in the structure's order.", "Spin–orbit coupling is left out, which can move the gradients at and beside Ir. In our tests it moved some heavy elements' by next to nothing, and Bi's in Bi₂Se₃ by over half."], "caution": "Some of these results are doubtful; see the notes after them.", "values": {"sites": {"Sr1": {"Vzz_1e21_V_per_m2": 1.14, "asymmetry": 0.7, "isotope": "87Sr", "quadrupole_coupling_size_MHz": 8.4, "highest_NQR_line_MHz": 1.34}, "Sr2": {"Vzz_1e21_V_per_m2": 4.29, "asymmetry": 0.9, "isotope": "87Sr", "quadrupole_coupling_size_MHz": 31.7, "highest_NQR_line_MHz": 4.91}, "Sr3": {"Vzz_1e21_V_per_m2": 1.46, "asymmetry": 0.2, "isotope": "87Sr", "quadrupole_coupling_size_MHz": 10.8, "highest_NQR_line_MHz": 1.79}, "Sr4": {"Vzz_1e21_V_per_m2": -4.83, "asymmetry": 0.32, "isotope": "87Sr", "quadrupole_coupling_size_MHz": 35.7, "highest_NQR_line_MHz": 5.89}, "Ir": {"Vzz_1e21_V_per_m2": 16.9, "asymmetry": 0.87, "Vzz_axis": "along b", "isotope": "191Ir", "quadrupole_coupling_size_MHz": 334, "highest_NQR_line_MHz": 187}, "Ga1": {"Vzz_1e21_V_per_m2": -3.99, "asymmetry": 0.08, "isotope": "69Ga", "quadrupole_coupling_size_MHz": 16.5, "highest_NQR_line_MHz": 8.25}, "Ga2": {"Vzz_1e21_V_per_m2": 10.5, "asymmetry": 0.6, "isotope": "69Ga", "quadrupole_coupling_size_MHz": 43.3, "highest_NQR_line_MHz": 22.9}, "Ga3": {"Vzz_1e21_V_per_m2": -3.34, "asymmetry": 0.05, "isotope": "69Ga", "quadrupole_coupling_size_MHz": 13.8, "highest_NQR_line_MHz": 6.92}}}, "structure": {"cell": {"a": 4.381, "b": 4.707, "c": 11.506}, "sites": [["Sr", "1a", 0, 0, 0], ["Sr", "1b", 0, 0.5, 0.4751], ["Sr", "1c", 0.5, 0, 0.7043], ["Sr", "1d", 0.5, 0.5, 0.202], ["Ir", "1a", 0, 0, 0.2945], ["Ga", "1b", 0, 0.5, 0.7886], ["Ga", "1c", 0.5, 0, 0.3928], ["Ga", "1d", 0.5, 0.5, 0.9059]], "relaxed_in": "r²SCAN", "starting_structure": "a calculated one from the Alexandria database"}, "ground_state": {"method": "r²SCAN", "program": "dft", "energy_above_hull_meV_per_atom": 36, "magnetic_order": "none"}, "notes_on_the_results": {"notes": ["By Löwdin's projections in the DFT code, Ir's d orbitals hold 8.26 electrons, and dxy + dx²−y² − (dxz + dyz)/2 − dz² is −0.11, with z along the axis of Vzz. These counts move charge from anions to cations, so they compare only between sites with like neighbours, and to about 0.03 electron. A positive imbalance makes Vzz more positive, but uneven p orbitals, which aren't counted, often outweigh it.", "The gradient at Ir is less sure than the known error says.", "At Sr1, Sr2, Sr3, Sr4, Ga1, Ga2 and Ga3, a coarser mesh of k-points may change the gradient by up to a quarter, or by 0.04 × 10²¹ V/m² where it is small.", "Where the asymmetry is near 1, Vzz's sign and axis say little."]}, "run_times": {"this_property": ["r²SCAN single point with electric field gradients (8 atoms, 1,560 k-points): 3.3 min on 4 vCPUs (Intel Xeon).", "r²SCAN single point with electric field gradients on a coarser k-mesh as a check (8 atoms, 792 k-points): 43 s on 4 vCPUs (Intel Xeon).", "r²SCAN single point (8 atoms, 384 k-points): 47 s on 4 vCPUs (AMD EPYC).", "Together these used 19 vCPU-minutes."]}}